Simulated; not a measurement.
{"formula": "Sn5Se7", "space_group": "C2/m", "property": "band gap", "method": {"name": "HSE06, without phonons or spin–orbit coupling, but for the values that name the coupling", "program": "dft", "known_error": "In our tests HSE06 closed several narrow gaps, of up to 0.3 eV, and an optical one of 0.75 eV. A zero can also be false where the real crystal has a lower symmetry."}, "notes": ["The calculation keeps the crystal's symmetry, so it could miss a gap that needs orbitals or charges to order, or atoms to pair."], "values": {"band_gap_eV": 0.0, "band_gap_with_spin_orbit_eV": 0.0}, "structure": {"cell": {"a": 13.222, "b": 4.012, "c": 12.471, "beta": 104.15}, "sites": [["Sn", "2a", 0, 0, 0], ["Sn", "4i", 0.1245, 0, 0.4388], ["Sn", "4i", 0.3349, 0, 0.1815], ["Se", "2d", 0, 0.5, 0.5], ["Se", "4i", 0.0131, 0, 0.7879], ["Se", "4i", 0.2697, 0, 0.6378], ["Se", "4i", 0.3523, 0, 0.9609]], "relaxed_in": "r²SCAN+rVV10", "starting_structure": "a calculated one from the Alexandria database"}, "ground_state": {"method": "r²SCAN+rVV10", "program": "dft", "energy_above_hull_meV_per_atom": 28, "band_gap_eV": 0.0, "band_gap_with_spin_orbit_eV": 0.0, "magnetic_order": "none"}, "notes_on_the_results": {"notes": ["The valence and conduction bands overlap, by at least 0.25 eV.", "When HSE06 is made self-consistent with spin–orbit coupling, any gap is still under 0.05 eV."]}, "run_times": {"this_property": ["HSE06 single point with band energies (12 atoms, 60 k-points, bands at 8 k-points): 5.4 min on 16 vCPUs (AMD EPYC).", "HSE06+SOC single point with band energies (12 atoms, 60 k-points, bands at 2 k-points): 68 min on 16 vCPUs (AMD EPYC).", "Together these used 20 vCPU-hours."]}}